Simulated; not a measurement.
{"film": "amorphous In–Ga oxide (In:Ga = 1:2)", "defect": "an oxygen vacancy", "method": "Plane-wave PAW DFT in VASP 6.6.1, with the potentials In_d, Ga_d_GW, Zn, O and H, at 450 eV, in a periodic amorphous cell of about 72 metal atoms, made self-consistent at the one k-point (¼, ¼, ¼). Each run begins with a rough one in PBEsol, which in a charged cell gives a BRMIX warning, as it starts from neutral atoms. Every run is a single point at a structure that r²SCAN relaxed in our DFT code, in a cell that a learned potential had quenched. A defect's structure is a minimum from a search about one site. It needn't be the lowest there, nor its charge the stable one. The cell has one defect for about 100 O, and a uniform background cancels any charge. Its O are matched to the perfect film's by the least movement, which also names any vacant site, and a distance from the defect is from the nearest of that site and its H. The O K edge is the absorption of X-rays by one O's 1s electron, in the dipole approximation, as the mean of three polarisations. The cell is made self-consistent, without spin, with a whole 1s electron or half of one taken from that O and from the cell, in the meta-GGA r²SCAN or LAK. With that density held, the empty levels are found at four special k-points. A line's energy is its level, plus the cost in total energy of the whole hole in the same functional, plus one constant for each method, which puts crystalline ZnO's highest peak at 537.6 eV, the median of seven published spectra, which span 1.1 eV. Lines are Gaussians, 1 eV wide at half height, and there are no vibrations or excitations of a second electron. Everything is for 528 to 548 eV. The edge is where the cross-section first reaches 0.25 Mb, the mean energy is weighted by it, and a peak is a maximum that stands out by 3% of the highest. An initial-state shift is the depth of r²SCAN's 1s level with no hole, less the mean in the perfect cell. For that, the levels of the half of the atoms that lie furthest from the defect are aligned with the perfect cell's. The O is the hydroxyl's, or at a vacancy the one within 4 Å whose level the vacancy changes most, up or down. It's compared with the O at the same site of the perfect film. A film's spectrum would be the mean over all its O. The initial-state shifts aren't corrected for the charged defect's periodic images or background. In, Ga and Zn count as bonded to O within 2.65, 2.35 and 2.5 Å, and to H within 2.45, 2.2 and 2.25, and H to O within 1.3.", "film's_making": "The film is modelled by 8 cubic, periodic and stoichiometric cells of 180 atoms, with no surface and no hydrogen of their own. A learned potential cooled each from a melt, at 10 K/ps from 1,900 to 700 K, at no pressure. r²SCAN relaxed the cells to zero pressure, though a cube keeps a shear stress of about 1 GPa, and aged them: it put a vacancy (neutral, and +2) or a proton at each O, or a hydride beside each metal atom, relaxed, undid that and relaxed again, and kept any form that was over 0.04 eV lower with no O–O or metal–metal bond. A wider search can still find lower ones. A sputtered or ALD film isn't made so, and its structure may differ.", "known_errors": "At three sites in r²SCAN with a whole hole, a 3×3×3 mesh in place of the four k-points changed the cross-section by 1% on average, and moved the edge and peaks by at most 0.1 eV, though a faint peak can come or go. No larger cell was tried, and no second code has repeated a spectrum.", "lab_check": "Six measured peaks of crystalline β-Ga₂O₃, In₂O₃ and Mg(OH)₂ were compared with our nearest ones. On the scale that we had fixed beforehand, from the highest peaks of ZnO and MgO, r²SCAN's with a whole hole were 1.0 eV off on average, or 30% of the peaks' spacing, which misses our bar of 15%. That matched different peaks of MgO, so after seeing the spectra we set the scale here on ZnO alone. On it the miss is 0.5 eV (15%) with a whole hole in either functional, which is no fresh test. Half a hole does as well on the oxides, but gives no separate first peak in the hydroxide. The heights weren't checked, and we found no measured spectrum of a film like these or of a defect.", "series": "O K edges: oxygen vacancies in amorphous In–Ga oxide (In:Ga = 1:2)", "cell": {"name": "cell 7, site 124", "atoms_with_no_defect": "In24 Ga48 O108", "side_Å": 13.11, "film's_density_g/cm³": 5.82}, "charge": "+2", "metals_about_the_vacant_site_in_the_perfect_film": "In2Ga", "atoms_within_4_Å_of_the_defect_or_described_below,_by_their_numbers_in_this_cell,_xyz_in_Å": "the vacant site: 0.00 0.00 0.00; O 102: 0.76 0.97 0.95; Ga 58: 1.53 -0.74 1.08; In 19: 0.37 1.71 -1.23; O 83: -2.34 0.29 0.10; In 11: -1.25 1.51 1.53; O 110: -0.03 -1.78 1.84; O 116: 1.44 0.07 -2.16; O 111: 1.79 -2.14 -0.09; O 72: -0.69 -2.69 -0.93; In 0: 0.82 -1.96 -2.12; O 112: -0.84 2.93 0.05; O 152: 3.07 0.33 0.08; In 16: -2.57 -1.80 -0.60; Ga 25: 0.23 -3.22 0.67; Ga 36: 2.50 2.10 0.82; Ga 59: -1.70 -1.43 2.60; O 172: -0.84 1.65 -2.95; O 104: 2.15 2.74 -0.89; O 149: -2.22 0.29 2.88; Ga 61: 3.30 0.12 -1.77; O 82: 2.58 -0.81 2.60; O 173: -2.73 -2.39 1.46; O 85: -3.09 -0.84 -2.37", "about_this_form": ["A wider search in r²SCAN has since found a lower form at this site and charge."], "O": "atom 102", "is": "the most changed O within 4 Å", "neighbours_(and_how_many_O_each_metal_has)": "Ga at 1.88 Å (5 O), Ga at 2.08 Å (5 O), In at 2.17 Å (5 O), In at 2.34 Å (5 O)", "from_the_defect_Å": 1.56, "in_the_perfect_film": "Ga at 1.94 Å (5 O), Ga at 2.03 Å (6 O), In at 2.16 Å (5 O), In at 2.36 Å (6 O)", "moved_from_there_Å": 1.18, "initial-state_shift_in_r²SCAN_eV": 0.83, "of_which_the_change_from_the_perfect_film_eV": 0.79, "absorption_in_the_perfect_film": {"cross-section_in_Mb_at_every_0.5_eV_from_528_eV": {"r²SCAN, whole hole": "0.00 0.00 0.00 0.00 0.00 0.00 0.02 0.10 0.25 0.43 0.56 0.69 0.88 1.06 1.11 0.97 0.83 0.81 0.75 0.65 0.67 0.74 0.70 0.63 0.63 0.62 0.61 0.59 0.53 0.46 0.41 0.40 0.37 0.31 0.26 0.25 0.27 0.29 0.29 0.28 0.26", "r²SCAN, half a hole": "0.00 0.00 0.00 0.00 0.00 0.02 0.06 0.15 0.30 0.46 0.53 0.59 0.72 0.92 1.07 1.06 1.01 1.01 0.90 0.84 0.90 0.93 0.86 0.78 0.74 0.75 0.79 0.77 0.71 0.63 0.58 0.54 0.45 0.35 0.31 0.31 0.33 0.34 0.33 0.30 0.28", "LAK, whole hole": "0.00 0.00 0.00 0.00 0.00 0.01 0.03 0.11 0.26 0.43 0.54 0.66 0.84 1.01 1.08 0.98 0.85 0.81 0.73 0.62 0.64 0.68 0.62 0.57 0.60 0.60 0.58 0.56 0.52 0.47 0.42 0.40 0.37 0.31 0.26 0.25 0.27 0.29 0.30 0.28 0.25"}, "peaks_in_eV_(and_Mb)": {"r²SCAN, whole hole": "534.8 (1.11), 538.5 (0.74), 546.8 (0.30)", "r²SCAN, half a hole": "535.2 (1.09), 538.4 (0.93), 541.0 (0.79), 546.5 (0.34)", "LAK, whole hole": "534.9 (1.08), 538.4 (0.69), 540.3 (0.61), 546.8 (0.30)"}, "edge_eV": {"r²SCAN, whole hole": 532.01, "r²SCAN, half a hole": 531.84, "LAK, whole hole": 531.96}, "mean_energy_eV": {"r²SCAN, whole hole": 538.47, "r²SCAN, half a hole": 538.78, "LAK, whole hole": 538.49}}, "absorption_with_the_defect": {"cross-section_in_Mb_at_every_0.5_eV_from_528_eV": {"r²SCAN, whole hole": "0.00 0.00 0.00 0.00 0.00 0.00 0.00 0.02 0.12 0.38 0.65 0.80 0.95 1.08 1.25 1.24 0.91 0.70 0.67 0.65 0.64 0.69 0.69 0.61 0.56 0.53 0.49 0.46 0.43 0.41 0.36 0.33 0.32 0.35 0.36 0.32 0.32 0.34 0.33 0.29 0.29", "r²SCAN, half a hole": "0.00 0.00 0.00 0.00 0.00 0.00 0.01 0.07 0.22 0.43 0.58 0.66 0.75 0.95 1.24 1.35 1.17 1.00 0.96 0.81 0.76 0.86 0.85 0.78 0.75 0.70 0.64 0.61 0.58 0.52 0.44 0.40 0.41 0.42 0.40 0.38 0.40 0.39 0.32 0.31 0.36", "LAK, whole hole": "0.00 0.00 0.00 0.00 0.00 0.00 0.01 0.03 0.16 0.45 0.66 0.77 0.91 1.04 1.25 1.21 0.86 0.66 0.60 0.59 0.60 0.69 0.70 0.59 0.54 0.52 0.49 0.46 0.42 0.39 0.35 0.32 0.31 0.35 0.35 0.32 0.31 0.33 0.31 0.28 0.29"}, "peaks_in_eV_(and_Mb)": {"r²SCAN, whole hole": "535.2 (1.30), 538.7 (0.71), 544.8 (0.36)", "r²SCAN, half a hole": "535.4 (1.36), 538.7 (0.88)", "LAK, whole hole": "535.2 (1.29), 538.8 (0.71), 544.8 (0.36)"}, "edge_eV": {"r²SCAN, whole hole": 532.28, "r²SCAN, half a hole": 532.08, "LAK, whole hole": 532.17}, "mean_energy_eV": {"r²SCAN, whole hole": 538.45, "r²SCAN, half a hole": 538.72, "LAK, whole hole": 538.42}}, "change_from_the_perfect_film_eV": {"edge": {"r²SCAN, whole hole": 0.28, "r²SCAN, half a hole": 0.24, "LAK, whole hole": 0.21}, "mean energy": {"r²SCAN, whole hole": -0.02, "r²SCAN, half a hole": -0.07, "LAK, whole hole": -0.07}}, "run_times": ["r²SCAN ground state, with core levels and field gradients, in VASP, 2 runs (179 to 180 atoms): 542 to 566 s each on 16 vCPUs (Intel Xeon).", "r²SCAN single point with a core hole, and its absorption at that density, in VASP, 2 runs (179 to 180 atoms): 2,725 to 2,837 s each on 16 vCPUs (Intel Xeon).", "r²SCAN single point with half a core hole, and its absorption at that density, in VASP, 2 runs (179 to 180 atoms): 2,375 to 3,841 s each on 16 vCPUs (Intel Xeon).", "LAK single point with a core hole, and its absorption at that density, in VASP, 2 runs (179 to 180 atoms): 3,230 to 3,321 s each on 16 vCPUs (AMD EPYC, Intel Xeon).", "LAK ground state, with core levels and field gradients, in VASP, 2 runs (179 to 180 atoms): 742 to 935 s each on 16 vCPUs (Intel Xeon)."]}